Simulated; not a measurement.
{"formula": "RhBr3", "space_group": "C2/m", "property": "refractive index and optical absorption", "method": {"name": "r²SCAN+rVV10 by independent particles, moved to HSE06's gap, without excitons, local fields, phonons or spin–orbit coupling", "program": "dft", "known_error": "In our tests on 54 crystals with direct gaps over 1.2 eV, it missed the refractive index measured below the gap by 3% on average, while Abbe numbers were about a quarter too high, and absorption near the edge was often only half the measured."}, "notes": ["Local fields would lower the index and the absorption most for light polarised perpendicular to its layers. In our tests on four layered semiconductors, that index less the one within the layers was 0.2 to 0.6 too high, so a large birefringence may be half the real one, and a small one many times too small or of the wrong sign.", "If this gap lies between the filled and the empty d levels of Rh, excitations within that shell can absorb light far below it.", "The onsets share the error of HSE06's gap. In our tests on 13 compounds of Ru, Rh or Os without moments, to which it gave under 2.3 eV, HSE06's gap was always wider than the measured one, by 0.35 eV on average.", "Coordinates of k are in the reciprocal axes of the conventional cell.", "The remaining notes are on the crystal's structure and ground state.", "In our tests on compounds of Rh, Ir, Pd, Pt or Au with oxygen or a halogen, the gap in r²SCAN+rVV10 was typically 30 to 50% narrower than HSE06's, which may itself be too wide."], "values": {"refractive_index_at_long_wavelengths": 2.48, "electronic_permittivity": 6.14, "refractive_index_at_589_nm": 2.73, "refractive_index_at_589_nm_by_polarisation": {"nearly perpendicular to the ab plane": 2.57, "along b": 2.8, "at 4° from a": 2.8}, "birefringence_at_long_wavelengths": 0.178, "birefringence_at_589_nm": 0.238, "abbe_number": null, "onset_of_direct_absorption_at_1_per_μm_eV": 2.71, "onset_above_band_gap_eV": 0.2, "onset_of_direct_absorption_at_10_per_μm_eV": 2.88, "direct_absorption_at_589_nm_per_μm": 0, "efficiency_of_an_ideal_solar_cell_0.5_μm_thick_by_direct_absorption_percent": 8.0}, "structure": {"cell": {"a": 6.297, "b": 10.908, "c": 6.337, "beta": 108.15}, "sites": [["Rh", "4g", 0, 0.1666, 0], ["Br", "4i", 0.2235, 0, 0.2348], ["Br", "8j", 0.2472, 0.3254, 0.2325]], "relaxed_in": "r²SCAN+rVV10", "starting_structure": "a calculated one from the Materials Project"}, "ground_state": {"method": "r²SCAN+rVV10", "program": "dft", "energy_above_hull_meV_per_atom": 0, "magnetic_order": "none"}, "notes_on_the_results": {"notes": ["Every transition is moved up by 1.08 eV, which makes the least direct gap 2.64 eV, as in HSE06. The band gap in HSE06 is 2.51 eV, and without phonons nothing is absorbed between the two.", "The transition across r²SCAN+rVV10's least direct gap, at the zone-boundary point k = (0, 1, 0), is forbidden or nearly so: its Kane energy 2|p|²/m is under 0.01 eV. The first transition at that point whose mean Kane energy is 1 eV or more lies 1.27 eV higher.", "The polarisations' onsets lie close together: their spread, from where one reaches 1 per μm to where all do, is 0.05 eV.", "Up to 10 eV, the mean ε₂, smoothed, has peaks of 6.5 at 3.4 eV, 9.8 at 4.7 eV and 3.4 at 6.9 eV.", "The mean index rises by 0.3038 from 656 to 486 nm, for an Abbe number of 5.7, which doesn't count, since the crystal absorbs at or near those wavelengths.", "Sunlight (AM1.5G) offers 6.0 mA/cm² above the band gap of 2.51 eV, of which a film 500 nm thick on a mirror, with no reflection at its front, absorbs 3.9 by direct transitions. With only the radiative loss of a perfect absorber with that gap, a film's efficiency would be 8.0%."]}, "run_times": {"this_property": ["HSE06 single point with band energies (8 atoms, 80 k-points, bands at 8 k-points): 23 s on 16 vCPUs (AMD EPYC).", "r²SCAN+rVV10 single point with independent-particle optics, 2 runs (8 atoms, 100 k-points): 21 s (1 k-point for the optics, 25 empty bands) and 5.7 min (48 empty bands) on 4 vCPUs (AMD EPYC).", "Together these used 30 vCPU-minutes."]}}